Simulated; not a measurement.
{"formula": "Au2Si", "space_group": "Pna2_1", "property": "relaxed structure and formation energy", "method": {"name": "r²SCAN", "program": "our DFT code", "known_error": "On alloys and other crystals with few anions or none in our tests, it missed measured formation enthalpies by 0.05 eV per atom and volumes by 1.5% on average. Its competing phases and elements may have used any of our builds. Put on one zero, their energies agreed within 0.13 meV per atom in nine of ten, but about one magnetic run in fifty ended in another state."}, "notes": ["A learned potential took the relaxation's first steps, and DFT finished it. No distortion of lower symmetry was looked for, except any that an order of spins or orbitals brings, so the crystal may be unstable against one.", "The values with spin–orbit coupling rest on a further run, with no atom moved. All the others leave it out. In our tests on six compounds, our DFT code and VASP differed by 0.01 eV per atom on average in the coupling's effect on the formation energy.", "The hull is built from a list of measured and predicted phases of these elements, in the same method. Most of those were relaxed by a learned potential and then loosely by DFT, which in a few left the potential's cell as it was.", "In our tests the cohesive energies of 22 transition metals missed by 0.4 eV per atom on average, and a compound carries its elements' errors in proportion.", "The states at the Fermi level are averaged over about 0.1 eV.", "A label such as Au1 counts that element's sites, in the structure's order.", "The formation energy is relative to fcc Au and diamond Si."], "values": {"formation_energy_eV_per_atom": 0.0, "energy_above_hull_meV_per_atom": 16, "cohesive_energy_eV_per_atom": 3.84, "band_gap_eV": 0.0, "states_at_fermi_level_per_eV_per_atom": 0.25, "unenhanced_sommerfeld_coefficient_mJ_per_K2_per_mol_of_atoms": 0.59, "density_g_per_cm3": 12.7, "volume_Å3_per_atom": 18.39, "magnetic_order": "none", "formation_energy_with_spin_orbit_eV_per_atom": -0.024, "band_gap_with_spin_orbit_eV": 0.0, "states_at_fermi_level_with_spin_orbit_per_eV_per_atom": 0.25, "dimensions_of_bonding": 3, "is_polar": true, "nearest_neighbours_Å": {"Au–Si": 2.47}, "neighbours": {"Au1": "3 Si (1 at 2.48, 1 at 2.51 and 1 at 2.55 Å) and 5 Au at 2.80 to 2.97 Å", "Au2": "4 Si at 2.47 to 2.79 Å and 5 Au at 2.80 to 2.97 Å", "Si": "7 Au at 2.47 to 2.79 Å"}, "lowest_mixture_of_other_formulas": [{"formula": "Au4Si", "space_group": "I-42m", "share_of_atoms": 0.833, "formation_energy_eV_per_atom": -0.019, "structure_is_from": "OQMD"}, {"formula": "Si", "share_of_atoms": 0.167}], "energy_above_that_mixture_meV_per_atom": 16}, "structure": {"cell": {"a": 8.32, "b": 5.935, "c": 4.468}, "sites": [["Au", "4a", 0.0953, 0.0893, 0], ["Au", "4a", 0.1026, 0.5474, 0.2276], ["Si", "4a", 0.1511, 0.7288, 0.7393]], "relaxed_in": "r²SCAN", "before_relaxation": {"source": "a calculated one from the Open Quantum Materials Database", "space_group": "Pna2_1", "cell": {"a": 8.4, "b": 5.948, "c": 4.552}, "sites": [["Au", "4a", 0.0949, 0.0862, 0], ["Au", "4a", 0.1023, 0.5507, 0.2211], ["Si", "4a", 0.1519, 0.7273, 0.733]]}}, "notes_on_the_results": {"notes": ["Learned potentials relaxed some other structures of this formula and put them higher, and DFT didn't calculate them. The nearest is in space group Pbcn, and is estimated to lie about 195 meV per atom higher.", "The relaxed crystal is itself among the listed phases, one from OQMD.", "No lower state came from starting with parallel spins.", "Its electrons could fill whole bands, but these overlap the next by at least 1.24 eV."]}, "run_times": {"relaxation_and_ground_state": ["The learned potential PET-MAD, first guess at the structure, which DFT may not use (12 atoms): 14 s on 4 vCPUs (Intel Xeon).", "Our DFT code, r²SCAN single point, 5 runs (12 atoms): from 16 s (54 k-points, spin-polarised) to 75 s (384 k-points) on 4 vCPUs, summing to 3.7 min.", "Our DFT code, r²SCAN relaxation, 2 runs (12 atoms): 15 s (180 k-points, 6 steps) and 17 s (384 k-points, 5 steps) on 16 vCPUs (AMD EPYC).", "Our DFT code, r²SCAN single point with band energies (12 atoms, 210 k-points, bands at 198 k-points): 55 s on 16 vCPUs (Intel Xeon).", "Our DFT code, r²SCAN single point with density of states (12 atoms, 108 k-points, 864-point k-mesh for the density of states): 22 s on 16 vCPUs (Intel Xeon).", "Our DFT code, r²SCAN+SOC single point with density of states (12 atoms, 108 k-points, 864-point k-mesh for the density of states): 42 s on 16 vCPUs (AMD EPYC).", "Together these used 56 vCPU-minutes."]}}